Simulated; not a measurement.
{"film": "amorphous In–Ga–Zn oxide (In:Ga:Zn = 2:1:1)", "defect": "one H in an oxygen vacancy", "method": "Plane-wave PAW DFT in VASP 6.6.1, with the potentials In_d, Ga_d_GW, Zn, O and H, at 450 eV, in a periodic amorphous cell of about 72 metal atoms, made self-consistent at the one k-point (¼, ¼, ¼). Each run begins with a rough one in PBEsol, which in a charged cell gives a BRMIX warning, as it starts from neutral atoms. Every run is a single point at a structure that r²SCAN relaxed in our DFT code, in a cell that a learned potential had quenched. A defect's structure is a minimum from a search about one site. It needn't be the lowest there, nor its charge the stable one. The cell has one defect for about 100 O, and a uniform background cancels any charge. Its O are matched to the perfect film's by the least movement, which also names any vacant site, and a distance from the defect is from the nearest of that site and its H. r²SCAN and LAK are meta-GGAs, and HSE06 is a screened hybrid. A shift is a core electron's binding energy, as XPS sees it, less its element's mean in the perfect cell. An initial-state shift has no hole, and is that of the depth of r²SCAN's 1s level, for the metals too. A shift with the hole comes from the cost in total energy of taking an electron from one atom's O 1s, In 3d, Ga 2p or Zn 2p shell and out of the cell, while the valence electrons relax, without spin, and the atoms and the other core electrons are held. That cost less the 1s level's depth is set against its mean over eight O, or two atoms of that metal, drawn at random from the perfect cell, and the difference is added to the initial-state shift. A defect's cell is aligned with the perfect one on the levels of the half of the atoms that lie furthest from the defect. The atoms described are any hydroxyl's O, the nearest metal to any H on metal and, where electrons are trapped, the nearby metal or pair of metals whose spheres gain most s electrons in r²SCAN. Beside an H, those must also match the metals that hold the electrons in our DFT code. If that leaves no O or no metal, the most changed one is added, which is that within 4 Å whose 1s level the defect moves most, up or down. In, Ga and Zn count as bonded to O within 2.65, 2.35 and 2.5 Å, and to H within 2.45, 2.2 and 2.25, and H to O within 1.3.", "film's_making": "The film is modelled by 8 cubic, periodic and stoichiometric cells of 171 atoms, with no surface and no hydrogen of their own. A learned potential cooled each from a melt, at 10 K/ps from 1,900 to 700 K, at no pressure. r²SCAN relaxed the cells to zero pressure, though a cube keeps a shear stress of about 1 GPa, and aged them: it put a vacancy (neutral, and +2) or a proton at each O, or a hydride beside each metal atom, relaxed, undid that and relaxed again, and kept any form that was over 0.04 eV lower with no O–O or metal–metal bond. A wider search can still find lower ones. A sputtered or ALD film isn't made so, and its structure may differ.", "known_errors": "An initial-state shift can have the wrong sign beside a defect: in our first 450 or so defects, r²SCAN's hole added 0.4 to 1.0 eV at a hydroxyl, and took 0.3 to 1.0 eV from a metal with trapped electrons, 0.2 ± 0.1 from a hydride's metal and 0.1 ± 0.2 from an O beside a vacancy. Beside a charged defect that was alone, with no free carriers, the shifts would be roughly 0.2 eV higher for each positive charge and lower for each negative one, which can be 100% of them, and that isn't added. The few drawn atoms leave the zero of the shifts with a hole unsure by about 0.04 eV, or 8% of a shift of 0.5 eV. In five defects' cells, a cutoff of 600 eV or four k-points moved r²SCAN's shifts by at most 0.01 eV, or 2% of their mean size. Between gases, such shifts were within about 5% of those of PySCF with all electrons, though each metal had only two or three gases. No larger cell was tried, and no second code has repeated a film.", "lab_check": "Against hydroxyls' measured O 1s shifts in eight crystalline hydroxides and oxyhydroxides, r²SCAN's were 14% (0.16 eV) off on average, mostly too small, which passes our bar of 25%. LAK's and HSE06's were 12% off. In amorphous InGaZnO₄, ZnGa₂O₄ and ZnAl₂O₄, seven separations of O 1s from a metal's line, less the same in that metal's own oxide, were 92% (0.23 eV) off in r²SCAN, which misses that bar, though the sources themselves scatter by 0.1 to 0.3 eV. The shifts of metal–metal bonds in GaSe and InSe had the right sign and were 33% too small, but are too few for a test. No shift at a vacancy or a hydride was checked.", "series": "XPS shifts: single H atoms in oxygen vacancies in amorphous In–Ga–Zn oxide (In:Ga:Zn = 2:1:1)", "cell": {"name": "cell 8, site 147", "atoms_with_no_defect": "In36 Ga18 Zn18 O99", "side_Å": 12.94, "film's_density_g/cm³": 6.1}, "charge": "−1", "hydrogen_is": "H on metal", "metals_about_the_vacant_site_in_the_perfect_film": "InGa2Zn", "atoms_within_4_Å_of_the_defect_or_described_below,_by_their_numbers_in_this_cell,_xyz_in_Å": "the vacant site: 0.96 -1.01 0.36; H 170: 0.00 0.00 0.00; Ga 47: 1.09 -2.62 0.17; Ga 45: 2.19 -0.79 1.42; In 14: 1.36 0.47 -1.06; Zn 65: -0.86 -1.00 1.33; O 106: -2.33 -0.49 0.11; O 118: -0.77 2.26 0.20; O 101: -0.60 -2.59 -0.90; O 74: 2.26 1.17 0.88; O 155: 0.22 -0.43 -2.60; O 90: -0.14 0.03 2.73; O 122: -0.54 -2.92 1.64; In 1: -1.77 -0.87 -2.08; O 168: 1.89 -3.03 -1.66; O 121: 3.96 -1.13 0.87; In 15: -2.77 1.59 0.34; In 7: 0.92 2.77 1.36; O 91: 2.51 -3.81 0.80; O 110: 2.58 -1.26 3.17; O 150: 1.21 2.24 -2.16; O 105: 3.28 -0.02 -1.94; Zn 59: -1.31 1.58 3.30; In 22: -0.64 3.60 -1.36; In 34: 0.11 -3.33 -2.75; In 30: -2.04 -3.61 0.28", "about_this_form": ["A wider search in r²SCAN has since found a lower form at this site and charge.", "In r²SCAN this form's highest filled level lies over the conduction edge or within 0.3 eV of it, so in a larger cell the band may take its electrons.", "Its H is bonded as at charge +1, and metals nearby trap the two further electrons. Except in Ga-rich films with no In, such forms nearly always lie over their site's form at +1 in HSE06, even with the Fermi level at the conduction edge."], "atoms": [{"line": "O 1s of atom 118", "is": "the most changed O within 4 Å", "neighbours_(and_how_many_O_each_metal_has)": "In at 2.07 Å (7 O), In at 2.11 Å (5 O), In at 2.11 Å (5 O)", "from_the_defect_Å": 2.39, "in_the_perfect_film": "In at 2.14 Å (7 O), In at 2.16 Å (5 O), In at 2.20 Å (5 O), In at 2.58 Å (6 O)", "moved_from_there_Å": 0.42, "initial-state_shift_in_r²SCAN_eV": -0.25, "of_which_the_change_from_the_perfect_film_eV": -0.51, "shift_with_the_hole_eV": {"r²SCAN": -0.37, "LAK": -0.37, "HSE06": -0.36}}, {"line": "In 3d of atom 14", "is": "the nearest metal to an H on metal", "neighbours": "O at 2.09, 2.12, 2.17 and 2.25 Å; H at 1.79 Å; nearest metal Ga at 2.90 Å", "from_the_defect_Å": 1.79, "in_the_perfect_film": "O at 2.08, 2.09, 2.14, 2.19, 2.22 and 2.58 Å; nearest metal Ga at 2.97 Å", "moved_from_there_Å": 0.11, "initial-state_shift_in_r²SCAN_eV": 0.21, "of_which_the_change_from_the_perfect_film_eV": -0.04, "shift_with_the_hole_eV": {"r²SCAN": -0.09, "LAK": -0.08, "HSE06": -0.07}}, {"line": "Ga 2p of atom 45", "is": "a metal with a share of the trapped electrons", "neighbours": "O at 1.86, 1.88 and 2.03 Å; nearest metal Ga at 2.48 Å", "from_the_defect_Å": 1.64, "in_the_perfect_film": "O at 1.82, 1.86, 1.90, 1.93 and 2.31 Å; nearest metal In at 2.97 Å", "moved_from_there_Å": 0.45, "s_electrons_gained_in_r²SCAN": 0.13, "initial-state_shift_in_r²SCAN_eV": 0.2, "of_which_the_change_from_the_perfect_film_eV": -0.23, "shift_with_the_hole_eV": {"r²SCAN": -0.35, "LAK": -0.33, "HSE06": -0.36}}, {"line": "Ga 2p of atom 47", "is": "a metal with a share of the trapped electrons", "neighbours": "O at 1.96, 2.00, 2.03 and 2.22 Å; nearest metal Ga at 2.48 Å", "from_the_defect_Å": 1.63, "in_the_perfect_film": "O at 1.88, 1.89, 1.92, 1.98 and 2.10 Å; nearest metal Zn at 2.85 Å", "moved_from_there_Å": 0.35, "s_electrons_gained_in_r²SCAN": 0.11, "initial-state_shift_in_r²SCAN_eV": 0.38, "of_which_the_change_from_the_perfect_film_eV": 0.07, "shift_with_the_hole_eV": {"r²SCAN": -0.18, "LAK": -0.14, "HSE06": -0.18}}], "other_atoms_within_4_Å": {"columns": "the atom (and its neighbours), its distance from the defect in Å, its initial-state shift in r²SCAN, and the change in that from the perfect film, in eV", "rows": ["Zn 65 (3 O and 1 H, was 4 O) 1.88 0.48 0.15", "O 106 (In2GaZn) 2.38 0.38 -0.12", "O 101 (In3Ga) 2.55 0.04 0.05", "O 74 (In3Ga) 2.59 0.87 -0.21", "O 155 (In3) 2.65 -0.23 -0.13", "O 90 (GaZn2, was Ga2Zn2) 2.74 -0.05 -0.36", "O 122 (In2GaZn) 2.75 -0.12 -0.17", "In 1 (6 O) 2.87 0.27 0.10", "O 168 (In3Ga) 3.00 0.04 -0.09", "O 121 (In2Ga) 3.04 -0.38 0.07", "In 15 (5 O) 3.21 0.23 -0.20", "In 7 (5 O) 3.22 0.34 -0.06", "O 91 (In2Ga2) 3.24 0.26 -0.16", "O 110 (In2Ga, was In3Ga) 3.26 -0.02 -0.17", "O 150 (In4) 3.34 0.23 0.02", "O 105 (In4) 3.41 0.08 0.09", "Zn 59 (4 O) 3.88 0.07 -0.25", "In 22 (7 O) 3.90 0.00 -0.14", "In 34 (5 O) 3.97 0.17 -0.06", "In 30 (5 O) 3.98 -0.34 -0.03"]}, "initial-state_shifts_in_r²SCAN_of_the_cell's_98_O": {"mean_change_from_the_perfect_film_of_the_13_within_4_Å_eV": -0.13, "greatest_eV": {"here": 1.0, "at_the_same_sites_in_the_perfect_film": 1.08}, "number_over_+0.8_eV": {"here": 3, "at_the_same_sites_in_the_perfect_film": 3}}, "rough_addition_to_the_shifts_beside_the_defect_if_it_were_alone,_with_no_background_or_free_carriers,_as_a_point_charge_in_the_film's_calculated_static_permittivity_eV": -0.19, "mean_seconds_for_one_hole_on_16_vCPUs,_with_the_last_two_starting_from_r²SCAN's_orbitals": {"the start in PBEsol": 223, "r²SCAN": 383, "LAK": 494, "HSE06": 2323}, "run_times": ["r²SCAN ground state, with core levels and field gradients, in VASP, 2 runs (171 atoms): 563 to 1,074 s each on 16 vCPUs (Intel Xeon).", "single points with a core hole in r²SCAN, then LAK, then HSE06, in VASP, 4 runs (171 atoms): 3,227 to 3,630 s each on 16 vCPUs (AMD EPYC, Intel Xeon).", "LAK ground state, with core levels and field gradients, in VASP (171 atoms): 568 s on 16 vCPUs (AMD EPYC).", "HSE06 ground state, with core levels and field gradients, in VASP (171 atoms): 3,336 s on 16 vCPUs (AMD EPYC)."]}